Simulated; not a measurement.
{"formula": "LiAg2IBr2", "space_group": "Cmc2_1", "property": "electric field gradients and quadrupole couplings", "method": {"name": "r²SCAN+rVV10", "program": "dft", "known_error": "In our tests on 74 crystals, 83 quadrupole couplings of various elements lay typically 10% from the measured ones, and within 25% four times in five, though small ones can be far off."}, "notes": ["The gradients are for atoms at rest. Vzz is the tensor's principal value of largest size. A coupling is the size of eQVzz/h, for the isotope's tabulated quadrupole moment Q (Stone, IAEA, INDC(NDS)-0833, 2021).", "Spin–orbit coupling is left out, which can move the gradients at and beside I. In our tests it moved some heavy elements' by next to nothing, and Bi's in Bi₂Se₃ by over half.", "The remaining notes are on the crystal's structure and ground state.", "r²SCAN+rVV10 puts Cu's and Ag's filled d levels too high, so such a compound's gap is typically 1 to 2 eV too narrow, and can close.", "With spin–orbit coupling a gap in r²SCAN+rVV10 is usually too narrow, so it needn't be nearer the real one than the gap without."], "structure": {"cell": {"a": 12.972, "b": 7.599, "c": 7.22}, "sites": [["Li", "4a", 0, 0.195, 0], ["Ag", "8b", 0.1643, 0.3263, 0.4618], ["I", "4a", 0, 0.1473, 0.6239], ["Br", "8b", 0.1641, 0.3383, 0.0907]], "relaxed_in": "r²SCAN+rVV10", "starting_structure": "a calculated one from the Alexandria database"}, "values": {"sites": {"Li": {"Vzz_1e21_V_per_m2": -0.055, "asymmetry": 0.63, "isotope": "7Li", "quadrupole_coupling_size_MHz": 0.053, "highest_NQR_line_MHz": 0.028}, "Ag": {"Vzz_1e21_V_per_m2": -1.95, "asymmetry": 0.21}, "I": {"Vzz_1e21_V_per_m2": -13.0, "asymmetry": 0.21, "isotope": "127I", "quadrupole_coupling_size_MHz": 216, "highest_NQR_line_MHz": 64.1}, "Br": {"Vzz_1e21_V_per_m2": -7.78, "asymmetry": 0.46, "Vzz_axis": "towards a neighbouring Li", "isotope": "79Br", "quadrupole_coupling_size_MHz": 58.1, "highest_NQR_line_MHz": 30.0}}}, "ground_state": {"method": "r²SCAN+rVV10", "program": "dft", "energy_above_hull_meV_per_atom": 77, "magnetic_order": "none"}, "notes_on_the_results": {"notes": ["By Löwdin's projections, Br's p orbital along the axis of Vzz holds 1.91 electrons, and the two across it 1.86 each on average. These counts move charge from anions to cations, so they compare only between sites with like neighbours, and to about 0.03 electron. In our tests an imbalance of under 0.2 electron followed the gradient poorly."]}, "run_times": {"this_property": ["r²SCAN+rVV10 single point with electric field gradients (12 atoms, 5×5×5 k-mesh): 51 s on 4 vCPUs (Intel Xeon).", "r²SCAN+rVV10 single point (12 atoms, 5×5×5 k-mesh): 77 s on 4 vCPUs (Intel Xeon).", "Together these used 8.5 vCPU-minutes."]}}